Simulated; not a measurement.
{"formula": "Ca3Pd2Pt", "space_group": "Cmmm", "property": "optical response and colour of a metal", "method": {"name": "r²SCAN", "program": "dft", "known_error": "In our tests on 21 metals, its reflectance near 633 nm missed the measured one by 4 percentage points in the median, but by 19 to 28 in copper, TiN and AuAl₂, and in an earlier test by 38 in VN."}, "notes": ["The spectrum is that of independent particles, without local fields or spin–orbit coupling. The free electrons' damping isn't calculated, but taken as 0.1 eV. The transitions between bands are smeared by 0.1 eV, and their lifetimes, which would smooth peaks and dips, are left out.", "A reflectance is a flat surface's at normal incidence, and the colour is that of its mirror reflection in daylight. They and ε are means over polarisations. The film is free-standing and has that mean ε, and the sunlight is AM1.5G. The sphere is far smaller than the wavelength, and a value for a range is a mean over photon energy.", "The lowest plasmon is taken as the first energy at which ε₁ rises through zero with an ε₂ under 2, or under 5 if that zero is sharp. The strongest peak of energy loss can lie far higher. Over 8 eV ε₁ often grazes zero, so the plasmon can be many eV wide, and another zero could have counted. Its energy hasn't been tested against measurement."], "structure": {"cell": {"a": 4.941, "b": 14.832, "c": 6.959}, "sites": [["Ca", "4k", 0, 0, 0.2523], ["Ca", "8n", 0, 0.3316, 0.2551], ["Pd", "2b", 0.5, 0, 0], ["Pd", "2c", 0.5, 0, 0.5], ["Pd", "4i", 0, 0.1664, 0], ["Pt", "4j", 0, 0.1636, 0.5]], "relaxed_in": "r²SCAN", "starting_structure": "a calculated one from the Alexandria database"}, "values": {"unscreened_plasma_energy_of_free_electrons_eV": 3.65, "polarisation_of_plasmon_and_onset": "none, as they are those of the mean ε", "lowest_plasmon_eV": 10.06, "interband_onset_eV": null, "reflectance_percent": {"450 nm": 50, "550 nm": 68, "633 nm": 73, "650 nm": 73}, "permittivity_at_633_nm": {"ε1": -13, "ε2": 10}, "interband_ε2": {"0.5 eV": 50, "0.75 eV": 48, "1 eV": 63, "1.25 eV": 36, "1.5 eV": 22, "2 eV": 9.6, "3 eV": 5.2, "5 eV": 3.5}, "plasmonic_quality_−ε1/ε2_at_633_nm": 1.2, "colour_CIELAB": {"L*": 86, "a*": -1, "b*": 15, "C*": 15}, "sunlight_absorbed_by_an_opaque_piece_percent": 32, "daylight_through_a_10_nm_film_percent": 43, "width_of_hyperbolic_range_eV": 0.0, "absorption_of_a_small_sphere_in_water_um2_per_um3": {"400 to 700 nm": 35, "700 to 1350 nm": 3.7}, "mean_interband_ε2_from_800_to_2500_nm": 44}, "ground_state": {"method": "r²SCAN", "program": "dft", "energy_above_hull_meV_per_atom": 21, "magnetic_order": "none"}, "notes_on_the_results": {"notes": ["The free electrons' plasma energy is 3.65 eV (3.6 along a, 3.6 along b and 3.7 along c). The mean ε₁ first rises through zero at 0.74 eV, but with an ε₂ of 50 that is too damped to count as a plasmon. The lowest zero that is sharp, or has little loss, is the plasmon at 10.06 eV.", "Up to 8 eV, the mean ε₂ of the transitions between bands has local peaks of 63 at 1.0 eV and 6.0 at 6.2 eV. It is already over 1 at 0.3 eV, the lowest energy that is looked at, so no onset is given. A clear window, in which it stays under 1 just above the plasmon, is looked for only where the plasmon lies under 5 eV.", "Between 0.5 and 5 eV, a small sphere of it in water absorbs with its most prominent peak at 3.28 eV, where its cross-section for each volume is 76 μm² per μm³ and ε is −2.1 + 4.0i. The sphere's plasmon needs ε₁ near −3.5 and a small ε₂.", "From 0.70 eV to 0.95 eV, ε₁ is negative for one polarisation and positive for another, and that is the widest of several such stretches. But to count as hyperbolic it has to be larger in size than ε₂ in both, and no such range is 0.05 eV wide. Within that stretch it comes nearest at 0.92 eV, where ε is 5.4 + 63i along a, 5.2 + 63i along b and −5.7 + 60i along c."]}, "run_times": {"this_property": ["r²SCAN single point with independent-particle optics (12 atoms, 216 k-points, 108-point k-mesh for the optics, 219 bands, k·p interpolation between the k-points): 2.8 min on 4 vCPUs (AMD EPYC)."]}}